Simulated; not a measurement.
{"formula": "Nb4NiSi", "space_group": "P4/mcc", "property": "electric field gradients and quadrupole couplings", "method": {"name": "r²SCAN", "program": "our DFT code", "known_error": "In our tests on 74 crystals, 83 quadrupole couplings of various elements lay typically 10% from the measured ones, and within 25% four times in five, though small ones can be far off."}, "notes": ["The gradients are for atoms at rest. Vzz is the tensor's principal value of largest size. A coupling is the size of eQVzz/h, for the isotope's tabulated quadrupole moment Q (Stone, IAEA, INDC(NDS)-0833, 2021).", "The gradient at Ni is less sure than the known error says. In our repeats of gradients over 0.3 × 10²¹ V/m² that passed our other checks, our DFT code's and VASP's sizes differed by over a quarter at 17 of 48 sites of Ni and 12 of 44 of Ir, against 4% of all others.", "The remaining notes are on the crystal's structure and ground state.", "A real form can lie above another if it is made at high pressure or temperature. DFT can also misrank two forms, as r²SCAN puts rutile above anatase, and hcp Co above bcc."], "caution": "Some of these results are doubtful; see the notes after them.", "structure": {"cell": {"a": 6.218, "c": 4.947}, "sites": [["Nb", "8m", 0.155, 0.3364, 0], ["Ni", "2a", 0, 0, 0.25], ["Si", "2c", 0.5, 0.5, 0.25]], "relaxed_in": "r²SCAN", "starting_structure": "a calculated one from the Materials Project"}, "values": {"sites": {"Nb": {"Vzz_1e21_V_per_m2": 4.36, "asymmetry": 0.08, "Vzz_axis": "at right angles to c", "isotope": "93Nb", "quadrupole_coupling_size_MHz": 33.8, "highest_NQR_line_MHz": 5.62}, "Ni": {"Vzz_1e21_V_per_m2": 3.05, "asymmetry": 0.0, "isotope": "61Ni", "quadrupole_coupling_size_MHz": 12.0, "highest_NQR_line_MHz": 5.98}, "Si": {"Vzz_1e21_V_per_m2": 3.69, "asymmetry": 0.0}}}, "ground_state": {"method": "r²SCAN", "program": "our DFT code", "energy_above_hull_meV_per_atom": 50, "magnetic_order": "none"}, "notes_on_the_results": {"notes": ["By Löwdin's projections, Nb's d orbitals hold 4.34 electrons, and dxy + dx²−y² − (dxz + dyz)/2 − dz² is −0.03, with z along the axis of Vzz. These counts move charge from anions to cations, so they compare only between sites with like neighbours, and to about 0.03 electron. A positive imbalance makes Vzz more positive, but uneven p orbitals, which aren't counted, often outweigh it.", "At Ni and Si, a coarser mesh of k-points may change the gradient by up to a quarter, or by 0.04 × 10²¹ V/m² where it is small.", "The remaining notes are on the crystal's structure and ground state.", "The crystal lies 50 meV per atom above another structure of this formula, one from our own calculations in space group P4/nbm."]}, "run_times": {"this_property": ["Our DFT code, r²SCAN single point with electric field gradients (12 atoms, 900 k-points): 15 s on 16 vCPUs (AMD EPYC).", "Our DFT code, r²SCAN single point with electric field gradients (12 atoms, 448 k-points): 25 s on 4 vCPUs (Intel Xeon).", "Our DFT code, r²SCAN single point (12 atoms, 448 k-points): 39 s on 4 vCPUs (Intel Xeon).", "Together these used 8.3 vCPU-minutes."]}}